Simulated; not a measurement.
{"formula": "Au7As", "space_group": "Fm-3m", "property": "relaxed structure and formation energy", "method": {"name": "r²SCAN", "program": "dft", "known_error": "On alloys and other crystals with few anions or none in our tests, it missed measured formation enthalpies by 0.05 eV per atom and volumes by 1.5% on average. Its competing phases and elements may have used any of our builds. Put on one zero, their energies agreed within 0.13 meV per atom in nine of ten, but about one magnetic run in fifty ended in another state."}, "notes": ["A learned potential took the relaxation's first steps, and DFT finished it. No distortion of lower symmetry was looked for, except any that an order of spins or orbitals brings, so the crystal may be unstable against one.", "The values with spin–orbit coupling rest on a further run, with no atom moved. All the others leave it out.", "The hull is built from a list of measured and predicted phases of these elements, in the same method. Most of those were relaxed by a learned potential and then loosely by DFT, which in a few left the potential's cell as it was.", "In our tests the cohesive energies of 22 transition metals missed by 0.4 eV per atom on average, and a compound carries its elements' errors in proportion.", "The states at the Fermi level are averaged over about 0.1 eV.", "A label such as Au1 counts that element's sites, in the structure's order.", "The formation energy is relative to fcc Au and black As (not its usual form).", "Our list of phases has no other structure of this formula, so none was compared."], "structure": {"cell": {"a": 8.282}, "sites": [["Au", "4a", 0, 0, 0], ["Au", "24d", 0, 0.25, 0.25], ["As", "4b", 0.5, 0.5, 0.5]], "relaxed_in": "r²SCAN", "before_relaxation": {"source": "a calculated one from the Alexandria database", "space_group": "Fm-3m", "cell": {"a": 8.369}, "sites": [["Au", "4a", 0, 0, 0], ["Au", "24d", 0, 0.25, 0.25], ["As", "4b", 0.5, 0.5, 0.5]]}}, "values": {"formation_energy_eV_per_atom": 0.12, "energy_above_hull_meV_per_atom": 130, "cohesive_energy_eV_per_atom": 3.23, "band_gap_eV": 0.0, "states_at_fermi_level_per_eV_per_atom": 0.29, "unenhanced_sommerfeld_coefficient_mJ_per_K2_per_mol_of_atoms": 0.68, "density_g_per_cm3": 17.0, "volume_Å3_per_atom": 17.75, "magnetic_order": "none", "formation_energy_with_spin_orbit_eV_per_atom": 0.127, "band_gap_with_spin_orbit_eV": 0.0, "states_at_fermi_level_with_spin_orbit_per_eV_per_atom": 0.3, "dimensions_of_bonding": 3, "is_polar": false, "nearest_neighbours_Å": {"Au–As": 2.93, "Au–Au": 2.93}, "neighbours": {"Au1": "12 Au at 2.93 Å [cuboctahedron]", "Au2": "10 Au at 2.93 Å and 2 As at 2.93 Å", "As": "12 Au at 2.93 Å [AsAu₁₂ cuboctahedron]"}, "lowest_mixture_of_other_formulas": [{"formula": "Au", "share_of_atoms": 0.792}, {"formula": "Au2As3", "space_group": "C2/m", "share_of_atoms": 0.208, "formation_energy_eV_per_atom": -0.048, "structure_is_by_analogy": true}], "energy_above_that_mixture_meV_per_atom": 130}, "notes_on_the_results": {"notes": ["No lower state came from starting with parallel or opposed spins.", "Its electrons could fill whole bands, but these overlap the next by at least 1.29 eV."]}, "run_times": {"relaxation_and_ground_state": ["The learned potential PET-MAD, first guess at the structure, which DFT may not use (8 atoms): 9 s on 4 vCPUs (AMD EPYC).", "r²SCAN single point, 8 runs: from 5 s (8 atoms, 6×6×6 k-mesh, light settings) to 28 s (16 atoms, 108 k-points, spin-polarised, light settings) on 4 vCPUs (Intel Xeon), summing to 99 s.", "r²SCAN relaxation (8 atoms, 7×7×7 k-mesh, 5 steps): 11 s on 4 vCPUs (Intel Xeon).", "r²SCAN single point with band energies (8 atoms, 7×7×7 k-mesh, bands at 68 k-points): 16 s on 4 vCPUs (Intel Xeon).", "r²SCAN single point with density of states (8 atoms, 5×5×5 k-mesh, 10×10×10 k-mesh for the density of states): 12 s on 4 vCPUs (Intel Xeon).", "r²SCAN+SOC single point with density of states (8 atoms, 5×5×5 k-mesh, 10×10×10 k-mesh for the density of states): 7 s on 16 vCPUs (AMD EPYC).", "Together these used 12 vCPU-minutes."]}}